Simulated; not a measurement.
{"formula": "EuCrO4", "space_group": "I4_1/amd", "property": "optical response and colour of a metal", "method": {"name": "r²SCAN", "program": "dft", "known_error": "In our tests on 21 metals, its reflectance near 633 nm missed the measured one by 4 percentage points in the median, but by 19 to 28 in copper, TiN and AuAl₂, and in an earlier test by 38 in VN."}, "notes": ["The spectrum is that of independent particles, without local fields or spin–orbit coupling. The free electrons' damping isn't calculated, but taken as 0.1 eV. The transitions between bands are smeared by 0.1 eV, and their lifetimes, which would smooth peaks and dips, are left out.", "A reflectance is a flat surface's at normal incidence, and the colour is that of its mirror reflection in daylight. They and ε are means over polarisations. The film is free-standing and has that mean ε, and the sunlight is AM1.5G. The sphere is far smaller than the wavelength, and a value for a range is a mean over photon energy.", "These are the figures of the magnetic order that is given, and can change much with that order. The plasma energy and colour can be far off if the moments are false. r²SCAN misplaces the f levels of Eu, so the transitions from or to them are unreliable.", "The lowest plasmon is taken as the first energy at which ε₁ rises through zero with an ε₂ under 2, or under 5 if that zero is sharp. The strongest peak of energy loss can lie far higher.", "The remaining notes are on the crystal's structure and ground state.", "r²SCAN can make the volume of a compound of divalent Eu 5% too small. It also binds trivalent Eu too weakly, by about 0.6 eV for each Eu atom beyond its usual error, in our test against measurement.", "r²SCAN can give a metal moments that are too large, or that the real one lacks, and can choose the wrong order."], "caution": "The crystal's structure or ground state is in some doubt; see the notes after the results.", "structure": {"origin_choice": 2, "cell": {"a": 7.328, "c": 6.371}, "sites": [["Eu", "4a", 0, 0.75, 0.125], ["Cr", "4b", 0, 0.25, 0.375], ["O", "16h", 0, 0.071, 0.2138]], "relaxed_in": "r²SCAN", "starting_structure": "a measured one from the Crystallography Open Database"}, "values": {"unscreened_plasma_energy_of_free_electrons_eV": 0.95, "least_unscreened_plasma_energy_over_polarisations_eV": 0.89, "polarisation_of_plasmon_and_onset": "along c", "lowest_plasmon_eV": 7.96, "interband_onset_eV": null, "reflectance_percent": {"450 nm": 16, "550 nm": 15, "633 nm": 13, "650 nm": 13}, "permittivity_at_633_nm": {"ε1": 4.5, "ε2": 0.63}, "interband_ε2": {"0.5 eV": 11, "0.75 eV": 7.2, "1 eV": 2.4, "1.25 eV": 0.87, "1.5 eV": 0.29, "2 eV": 0.63, "3 eV": 1.2, "5 eV": 3.4}, "colour_CIELAB": {"L*": 45, "a*": 0, "b*": -3, "C*": 3}, "sunlight_absorbed_by_an_opaque_piece_percent": 83, "daylight_through_a_10_nm_film_percent": 86, "width_of_hyperbolic_range_eV": 0.0, "absorption_of_a_small_sphere_in_water_um2_per_um3": {"400 to 700 nm": 4.0, "700 to 1350 nm": 6.4}, "mean_interband_ε2_from_800_to_2500_nm": 3.9}, "ground_state": {"method": "r²SCAN", "program": "dft", "energy_above_hull_meV_per_atom": 0, "magnetic_order": "ferromagnetic"}, "notes_on_the_results": {"notes": ["The free electrons' plasma energy is 0.95 eV (0.9 across c and 1.1 along c). The plasmon is given for light polarised along c, where the crystal conducts best. That polarisation's ε₁ first rises through zero at 1.03 eV, but with an ε₂ of 2.5 that is too damped to count as a plasmon. With such a loss a zero counts only if its width is under a fifth of its energy, and this one's width is 0.37 eV. The lowest zero that is sharp, or has little loss, is the plasmon at 7.96 eV. By axis, the lowest plasmons are: 1.09 eV (a zero at 0.53 eV is too damped) across c and 7.96 eV (a zero at 1.03 eV is too damped) along c.", "Up to 8 eV, the mean ε₂ of the transitions between bands has local peaks of 2.7 at 3.4 eV, 4.4 at 4.2 eV and 5.5 at 7.3 eV. For light polarised along c, the ε₂ of the transitions between bands is already over 1 at 0.3 eV, the lowest energy that is looked at, so no onset is given. But it falls under 1 higher up. Counting only energies below 5 eV, it stays there longest from 1.31 eV, and that stretch ends at 3.00 eV. A clear window, in which it stays under 1 just above the plasmon, is looked for only where the plasmon lies under 5 eV.", "Between 0.5 and 5 eV, a small sphere of it in water absorbs with its most prominent peak at 0.96 eV, where its cross-section for each volume is 23 μm² per μm³ and ε is −1.5 + 3.1i for the polarisation that absorbs most. The sphere's plasmon needs ε₁ near −3.5 and a small ε₂.", "From 6.79 eV to 7.65 eV, ε₁ is negative for one polarisation and positive for another, and that is the widest of several such stretches. But to count as hyperbolic it has to be larger in size than ε₂ in both, and no such range is 0.05 eV wide. Within that stretch it comes nearest at 7.04 eV, where ε is 4.2 + 5.1i across c and −2.1 + 5.7i along c.", "The remaining notes are on the crystal's structure and ground state.", "Its Eu has a moment of about 6 μB, which marks it as trivalent, or nearly so. The real trivalent ion has no moment in its ground state, since its orbital moment, which is left out here, cancels its spin. r²SCAN also puts its one empty majority-spin 4f level at or just above the Fermi level, which closes any real gap or makes it far too narrow.", "The Cr ions lie on a symmetry axis and, by a rough count from the net moment, may have their d level partly filled, and no run started from a Jahn–Teller distortion that alternates from ion to ion. So r²SCAN could have missed a gap that needs such a distortion, or an order of the orbitals or charges.", "r²SCAN puts europium's filled 4f states too high, which often closes a gap, and then makes its magnetic order unreliable. In that functional the crystal's electrons nearly fill whole bands, so the real one may well be a semiconductor."]}, "run_times": {"this_property": ["r²SCAN single point with independent-particle optics (12 atoms, 8×8×8 k-mesh, 87 empty bands, spin-polarised): 9.0 min on 16 vCPUs (AMD EPYC)."]}}